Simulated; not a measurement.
{"formula": "SmFeO3", "space_group": "Pnma", "property": "the gap and the moments in a hybrid functional", "method": {"name": "a hybrid functional, starting from the crystal as relaxed in r²SCAN+U (U = 2.5 eV on Fe)", "program": "dft", "settings": {"hybrid": "B3LYP"}, "run_in": "B3LYP", "as_run": ["The DFT code calculated the crystal as relaxed in r²SCAN+U, with no atom moved and in its magnetic order, in B3LYP, which has 20% exact exchange at every range, with parameters fitted to molecules."], "in_general": "Bands and any moments are made self-consistent in the hybrid from the ground state's magnetic order, with atoms held and without spin–orbit coupling. The less a crystal screens, the more exact exchange it needs. In our tests against 125 nonmagnetic solids' measured gaps, HSE06 was mostly nearer where PBE0 gave under 5 eV, which averaged 0.5 too wide. PBE0 was nearer above. Beyond 6.5 eV both fell short. The DFT code gives the levels and the moments, and our own scripts find the band edges among them.", "caveats": ["The 4f electrons of Sm are held in the core, so these bands lack their levels, some of which may really lie inside a gap.", "Our PAW files hold the 4f electrons of Sm in the core, as those of a trivalent ion, so its 4f moments and levels are left out unless a method treats that shell by name."]}, "notes": ["The DFT code calculated the crystal as relaxed in r²SCAN+U, with no atom moved and in its magnetic order, in B3LYP, which has 20% exact exchange at every range, with parameters fitted to molecules.", "The 4f electrons of Sm are held in the core, so these bands lack their levels, some of which may really lie inside a gap."], "structure": {"cell": {"a": 5.626, "b": 7.716, "c": 5.384}, "sites": [["Sm", "4c", 0.061, 0.25, 0.5157], ["Fe", "4a", 0, 0, 0], ["O", "4c", 0.4697, 0.25, 0.4024], ["O", "8d", 0.2012, 0.5512, 0.3]], "relaxed_in": "r²SCAN+U (U = 2.5 eV on Fe)", "starting_structure": "a measured one from the Crystallography Open Database"}, "values": {"band_gap_by_B3LYP_in_eV": 3.53}, "notes_on_the_results": {"notes": ["Band gap (B3LYP): 3.53 eV, direct, at the zone-boundary point k = (0, 0.5, 0.5). r²SCAN+U's own gap is 2.67 eV, and direct. Here k is in the reciprocal axes of the conventional cell.", "Moments in B3LYP: Fe 3.91 (3.93 before) μB, with a net moment of 0.00 μB per formula unit."]}, "run_times": {"this_calculation": ["B3LYP single point with band energies (20 atoms, 36 k-points, bands at 8 k-points, spin-polarised): 7.0 min on 16 vCPUs (Intel Xeon)."]}}